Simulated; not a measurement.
{"formula": "CPONCl2", "space_group": "P2_1/c", "property": "electric field gradients and quadrupole couplings", "method": {"name": "r²SCAN+rVV10", "program": "dft", "known_error": "In our tests on 74 crystals, 83 quadrupole couplings of various elements lay typically 10% from the measured ones, and within 25% four times in five, though small ones can be far off."}, "notes": ["The gradients are for atoms at rest. Vzz is the tensor's principal value of largest size. A coupling is the size of eQVzz/h, for the isotope's tabulated quadrupole moment Q (Stone, IAEA, INDC(NDS)-0833, 2021). A site's number counts its element's sites in the structure's order.", "The remaining notes are on the crystal's structure and ground state.", "In a crystal of molecules, the gap in r²SCAN+rVV10 was typically 35 to 45% narrower than by G₀W₀ in our tests."], "structure": {"cell": {"a": 10.678, "b": 6.124, "c": 7.569, "beta": 103.55}, "sites": [["C", "4e", 0.0854, 0.1333, 0.377], ["P", "4e", 0.2871, 0.0892, 0.9406], ["O", "4e", 0.004, 0.5362, 0.2023], ["N", "4e", 0.1767, 0.2259, 0.4715], ["Cl", "4e", 0.2496, 0.6529, 0.6144], ["Cl", "4e", 0.4471, 0.234, 0.106]], "relaxed_in": "r²SCAN+rVV10", "starting_structure": "a calculated one from the Materials Cloud three-dimensional crystals database, as copied in the data set Massive Atomic Diversity"}, "values": {"sites": {"C": {"Vzz_1e21_V_per_m2": -3.5, "asymmetry": 0.12}, "P": {"Vzz_1e21_V_per_m2": -11.8, "asymmetry": 0.14}, "O": {"Vzz_1e21_V_per_m2": 6.61, "asymmetry": 0.25, "isotope": "17O", "quadrupole_coupling_size_MHz": 4.09, "highest_NQR_line_MHz": 1.21}, "N": {"Vzz_1e21_V_per_m2": 4.98, "asymmetry": 0.25, "isotope": "14N", "quadrupole_coupling_size_MHz": 2.46, "highest_NQR_line_MHz": 2.0}, "Cl1": {"Vzz_1e21_V_per_m2": 25.7, "asymmetry": 0.06, "Vzz_axis": "towards a neighbouring P", "isotope": "35Cl", "quadrupole_coupling_size_MHz": 50.7, "highest_NQR_line_MHz": 25.4}, "Cl2": {"Vzz_1e21_V_per_m2": 26.3, "asymmetry": 0.06, "Vzz_axis": "towards a neighbouring P", "isotope": "35Cl", "quadrupole_coupling_size_MHz": 52.0, "highest_NQR_line_MHz": 26.0}}}, "ground_state": {"method": "r²SCAN+rVV10", "program": "dft", "energy_above_hull_meV_per_atom": 266, "magnetic_order": "none"}, "notes_on_the_results": {"notes": ["By Löwdin's projections, Cl1's p orbital along the axis of Vzz holds 1.44 electrons, and the two across it 1.93 each on average; Cl2's p orbital along the axis of Vzz holds 1.42 electrons, and the two across it 1.92 each on average. These counts move charge from anions to cations, so they compare only between sites with like neighbours, and to about 0.03 electron. In our tests such counts followed large changes of a gradient, but not always those of about 10%."]}, "run_times": {"this_property": ["r²SCAN+rVV10 single point with electric field gradients (24 atoms, 80 k-points): 20 s on 16 vCPUs (Intel Xeon).", "r²SCAN+rVV10 single point (24 atoms, 80 k-points): 18 s on 16 vCPUs (Intel Xeon).", "Together these used 10 vCPU-minutes."]}}